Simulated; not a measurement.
{"formula": "Zr2CrSi2", "space_group": "C2/m", "property": "electric field gradients and quadrupole couplings", "method": {"name": "r²SCAN", "program": "dft", "known_error": "In our tests on 74 crystals, none a known magnet or with a U, 83 quadrupole couplings lay typically 10% from the measured ones, but small ones can be far off, and in four salts with nearly degenerate d orbitals Fe's Mössbauer splittings were mostly 1.6 to 3 times too large."}, "notes": ["The gradients are for atoms at rest. Vzz is the tensor's principal value of largest size. A coupling is the size of eQVzz/h, for the isotope's tabulated quadrupole moment Q (Stone, IAEA, INDC(NDS)-0833, 2021). A site's number counts its element's sites in the structure's order.", "The gradients are those of the magnetic state, whose order, uneven filling of the orbitals or slight distortion can give a site a gradient or an asymmetry that the structure's symmetry forbids. Where it makes a site's atoms differ, the largest is given. An NQR line leaves out the hyperfine field of that order, which would split it.", "The remaining notes are on the crystal's structure and ground state.", "r²SCAN puts the magnetic metals Cr, Fe and Co too low in energy beside many of their compounds, so one that has been made can seem unstable, most of all where that element is among its competing phases.", "r²SCAN can give a metal moments that are too large, or that the real one lacks, and can choose the wrong order."], "caution": "Some of these results are doubtful; see the notes after them.", "values": {"sites": {"Zr1": {"Vzz_1e21_V_per_m2": -2.79, "asymmetry": 0.99, "isotope": "91Zr", "quadrupole_coupling_size_MHz": 11.9, "highest_NQR_line_MHz": 3.15}, "Zr2": {"Vzz_1e21_V_per_m2": -4.03, "asymmetry": 0.17, "isotope": "91Zr", "quadrupole_coupling_size_MHz": 17.2, "highest_NQR_line_MHz": 5.12}, "Cr": {"Vzz_1e21_V_per_m2": 1.09, "asymmetry": 0.86, "Vzz_axis": "at 78° to its shortest bond (to Si)", "isotope": "53Cr", "quadrupole_coupling_size_MHz": 3.96, "highest_NQR_line_MHz": 2.21}, "Si1": {"Vzz_1e21_V_per_m2": 2.32, "asymmetry": 0.83}, "Si2": {"Vzz_1e21_V_per_m2": 2.25, "asymmetry": 0.08}}}, "structure": {"cell": {"a": 10.302, "b": 3.913, "c": 9.598, "beta": 118.12}, "sites": [["Zr", "4i", 0.0104, 0, 0.1801], ["Zr", "4i", 0.1907, 0, 0.6067], ["Cr", "4i", 0.2791, 0, 0.1311], ["Si", "4i", 0.368, 0, 0.9344], ["Si", "4i", 0.4828, 0, 0.616]], "relaxed_in": "r²SCAN", "starting_structure": "a calculated one from the Alexandria database"}, "ground_state": {"method": "r²SCAN", "program": "dft", "energy_above_hull_meV_per_atom": 54, "magnetic_order": "antiferromagnetic"}, "notes_on_the_results": {"notes": ["By Löwdin's projections, Cr's d orbitals hold 5.14 electrons, and dxy + dx²−y² − (dxz + dyz)/2 − dz² is +0.03, with z along the axis of Vzz. These counts move charge from anions to cations, so they compare only between sites with like neighbours, and to about 0.03 electron. A positive imbalance makes Vzz more positive, but uneven p orbitals, which aren't counted, often outweigh it.", "At Zr1, Zr2, Si1 and Si2, a coarser mesh of k-points may change the gradient by up to a quarter, or by 0.04 × 10²¹ V/m² where it is small.", "Where the asymmetry is near 1, Vzz's sign and axis say little."]}, "run_times": {"this_property": ["r²SCAN single point with electric field gradients, 2 runs (10 atoms, spin-polarised): 3.2 min (1,323 k-points) and 7.3 min (2,500 k-points) on 16 vCPUs (Intel Xeon).", "r²SCAN single point (10 atoms, 540 k-points, spin-polarised): 99 s on 16 vCPUs (Intel Xeon).", "Together these used 3.2 vCPU-hours."]}}